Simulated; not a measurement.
{"formula": "YAg2SbS4", "space_group": "P2/m", "property": "large polarons", "method": {"name": "r²SCAN, by Fröhlich's model and Feynman's solution of it, from the band masses, the Born charges and the vibrations at Γ", "program": "dft", "known_error": "In our tests on six simple semiconductors and halides, the electrons' coupling lay within 20% of the value that follows from measurements in five (listed by Devreese, arXiv:cond-mat/0004497) and was half of it in CuCl (whose measured phonon we took from memory), and holes, edges of d or f bands and compounds of Pb, Bi or Po weren't tested."}, "notes": ["The values leave out spin–orbit coupling.", "The remaining notes are on the crystal's structure and ground state.", "r²SCAN puts Cu's and Ag's filled d levels too high, so such a compound's gap is typically 0.6 to 1.1 eV too narrow, and can close."], "caution": "Some of these results are doubtful; see the notes after them.", "values": {"electron_frohlich_coupling": null, "electron_polaron_binding_meV": null, "electron_polaron_mass_m_e": null, "hole_frohlich_coupling": null, "hole_polaron_binding_meV": null, "hole_polaron_mass_m_e": null, "mean_longitudinal_polar_phonon_meV": null}, "structure": {"cell": {"a": 6.645, "b": 3.972, "c": 6.937, "beta": 110.98}, "sites": [["Ag", "1a", 0, 0, 0], ["Ag", "1f", 0, 0.5, 0.5], ["Y", "1e", 0.5, 0.5, 0], ["Sb", "1g", 0.5, 0, 0.5], ["S", "2m", 0.259, 0, 0.7496], ["S", "2n", 0.2531, 0.5, 0.2466]], "relaxed_in": "r²SCAN", "starting_structure": "a calculated one from the Alexandria database"}, "ground_state": {"method": "r²SCAN", "program": "dft", "energy_above_hull_meV_per_atom": 53, "magnetic_order": "none"}, "notes_on_the_results": {"notes": ["A vibration at Γ is imaginary, at 33i cm⁻¹, so the crystal would distort. That vibration's kinetic energy is 47% Sb and 39% S. The model can't be solved with that vibration. ε∞, which doesn't depend on the vibrations, is 11.69."]}, "run_times": {"this_property": ["r²SCAN DFPT Γ-point phonons, permittivity and Born charges with their ground state (8 atoms, 140 k-points, 576-point k-mesh for the density and further k-points of its own for the field's response): 2.1 min on 16 vCPUs (Intel Xeon).", "r²SCAN DFPT Γ-point phonons with their ground state (8 atoms, 560 k-points): 2.0 min on 16 vCPUs (Intel Xeon).", "r²SCAN single point with band energies, 7 runs (8 atoms, 140 k-points): from 12 s (bands at 5 k-points) to 20 s (bands at 105 k-points) on 4 vCPUs (Intel Xeon), summing to 1.9 min.", "Together these used 74 vCPU-minutes."]}}